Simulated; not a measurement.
{"series": "Kinks every 3.5 periods in the B step (close-packed, with a triangular microfacet) between the (111) terraces of fcc crystals", "what_changes": "the crystal", "about": "These values are gathered from the members' own records, and the series may have further members that aren't given here. A pair of members is compared in the methods that have both. The methods disagree on it if two put it in opposite orders, each by more than any stated margin, and it's otherwise too close to tell if one is within that margin. Signs are counted likewise. A percentage is null where the mean size is within the margin. Agreement between methods doesn't show that they're right.", "quantities": [{"quantity": "the kink's energy, in meV", "methods_and_checks": [{"for": ["Al"], "about": "Single points in VASP on PBEsol's structures, each stretched to the method's own bulk lattice, at 0 K and with no reconstruction. The slabs are about 24 Å thick, with 0.6 eV of smearing. The k-mesh is about 1.4 times as dense each way as our usual one. The method missed our check against ten measured kink energies: r²SCAN+rVV10 was within about 35% on Cu, Ag and Ni, up to 53% high on Pt, and far off on Pb. It was far off on TiN too, in a comparison that isn't like for like."}, {"for": ["Cu"], "about": "Single points in VASP on PBEsol's structures, each stretched to the method's own bulk lattice, at 0 K and with no reconstruction. The slabs are about 18 Å thick, with 0.3 eV of smearing. The k-mesh is about 1.4 times as dense each way as our usual one. The method missed our check against ten measured kink energies: r²SCAN+rVV10 was within about 35% on Cu, Ag and Ni, up to 53% high on Pt, and far off on Pb. It was far off on TiN too, in a comparison that isn't like for like."}, {"for": ["Ir", "Ni", "Rh"], "about": "Single points in VASP on PBEsol's structures, each stretched to the method's own bulk lattice, at 0 K and with no reconstruction. The slabs are about 12.5 Å thick, with 0.3 eV of smearing. The method missed our check against ten measured kink energies: r²SCAN+rVV10 was within about 35% on Cu, Ag and Ni, up to 53% high on Pt, and far off on Pb. It was far off on TiN too, in a comparison that isn't like for like."}, {"for": ["Pt"], "about": "Single points in VASP on PBEsol's structures, each stretched to the method's own bulk lattice, at 0 K and with no reconstruction. The slabs are about 18 Å thick, with 0.3 eV of smearing. The method missed our check against ten measured kink energies: r²SCAN+rVV10 was within about 35% on Cu, Ag and Ni, up to 53% high on Pt, and far off on Pb. It was far off on TiN too, in a comparison that isn't like for like."}, {"for": ["fcc Co"], "about": "Single points in VASP on PBEsol's structures, each stretched to the method's own bulk lattice, at 0 K and with no reconstruction. The slabs are about 12.5 Å thick, with 0.3 eV of smearing. The method missed our check against ten measured kink energies: r²SCAN+rVV10 was within about 35% on Cu, Ag and Ni, up to 53% high on Pt, and far off on Pb. It was far off on TiN too, in a comparison that isn't like for like. For cobalt, r²SCAN+rVV10 may be unreliable. Unlike PBEsol, RPBE and the LDA, it puts the fcc crystal below the hcp one in our runs, and its energies of steps on fcc Co(100) are 53 to 71% above PBEsol's."}], "members": [{"member": "Al", "r²SCAN+rVV10": 80.0, "PBEsol": 72.0, "RPBE": 51.0, "LDA": 66.0}, {"member": "Cu", "r²SCAN+rVV10": 166.0, "PBEsol": 164.0, "RPBE": 123.0, "LDA": 175.0}, {"member": "Ir", "note": "A numerical check moves PBEsol's 363 meV by 89 meV, so the values may be off by about as much.", "r²SCAN+rVV10": 354.0, "PBEsol": 363.0, "RPBE": 306.0, "LDA": 367.0}, {"member": "Ni", "r²SCAN+rVV10": 257.0, "PBEsol": 225.0, "RPBE": 190.0, "LDA": 238.0}, {"member": "Pt", "note": "A numerical check moves PBEsol's 312 meV by 37 meV, so the values may be off by about as much.", "r²SCAN+rVV10": 310.0, "PBEsol": 312.0, "RPBE": 257.0, "LDA": 320.0}, {"member": "Rh", "note": "In r²SCAN+rVV10, spin lowers the thinner kinked slab by 11 meV for each kink, so that method's values, which are without spin, aren't of its lowest state. The other methods weren't tried with spin.", "r²SCAN+rVV10": 285.0, "PBEsol": 289.0, "RPBE": 235.0, "LDA": 301.0}, {"member": "fcc Co", "r²SCAN+rVV10": 156.0, "PBEsol": 257.0, "RPBE": 206.0, "LDA": 287.0}], "agreement": {"margin": 15.0, "all methods": {"on_each_member's_sign": {"agree": 7, "disagree": 0}, "on_each_pair's_order": {"agree": 18, "disagree": 1, "too_close_to_tell": 2}}, "PBEsol against r²SCAN+rVV10": {"on_each_member's_sign": {"agree": 7, "disagree": 0}, "on_each_pair's_order": {"agree": 19, "disagree": 1, "too_close_to_tell": 1}, "mean_difference": 10.6, "mean_absolute_difference_as_percent_of_the_mean_size": 9.8, "mean_absolute_difference_in_changes_between_members_as_percent_of_their_mean_size": 35.1}, "RPBE against r²SCAN+rVV10": {"on_each_member's_sign": {"agree": 7, "disagree": 0}, "on_each_pair's_order": {"agree": 19, "disagree": 1, "too_close_to_tell": 1}, "mean_difference": -34.3, "mean_absolute_difference_as_percent_of_the_mean_size": 21.1, "mean_absolute_difference_in_changes_between_members_as_percent_of_their_mean_size": 32.5}, "LDA against r²SCAN+rVV10": {"on_each_member's_sign": {"agree": 7, "disagree": 0}, "on_each_pair's_order": {"agree": 18, "disagree": 1, "too_close_to_tell": 2}, "mean_difference": 20.9, "mean_absolute_difference_as_percent_of_the_mean_size": 13.2, "mean_absolute_difference_in_changes_between_members_as_percent_of_their_mean_size": 41.2}}}]}